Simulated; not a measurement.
{"fragment": "SiH3CH3", "formula": "SiCH6", "covered_by": "Si*, 18 in the cell, or 15.6 a nm²", "face": "NiSi₂(111)", "about": "Part of a network of reactions for the thermal atomic layer deposition of NiSi2 on itself. The slab was cut from the crystal at rev-vdW-DF2's lattice (a = 5.437 Å), and is 10.9 Å thick, with its lowest 50% of atoms held and Si outermost. In rev-vdW-DF2 it had the lowest surface energy of 18 endings of 9 low-index faces that aren't polar, each in its smallest cell, at chemical potentials midway between those of the film's equilibria with its two neighbouring solids. In rev-vdW-DF2's tests of this slab with Cl, CO and an adatom, a finer k-mesh than the energies' moved an energy of adsorption by up to 0.02 eV (2.5%), a wider cell (where the site was the same) by 0.009 eV (1.1%), and more held layers by 0.01 eV (1.2%), where the percentages are of those energies' mean size.", "method": "Plane-wave PAW DFT in our DFT code. rev-vdW-DF2 made the structures and vibrations, from starts that learned potentials proposed, and r²SCAN+rVV10, optB88-vdW and RPBE are single points on those structures. optB88-vdW is close kin to rev-vdW-DF2, so their agreement shows little. RPBE has no dispersion, so it binds large fragments too weakly, to the slab and to each other. A star marks what is adsorbed. Energies are electronic, with no zero-point energy unless they say so. PET-MAD ran with D3 dispersion. The slab is Ni36Si72, with its lowest 54 atoms held, in a cell of 1.15 nm² by 32.5 Å, with a dipole correction. Its k-mesh is 2×2 shifted for structures and 3×3 shifted for energies, which are extrapolated from a Gaussian smearing of 0.2 eV. Each energy had a search for lower electronic states. rev-vdW-DF2's also tested for a magnet, and the other methods have spin only where it found one. In a bond or a structure the slab's atoms are marked (s) and the layer's (l), and z is from the slab's highest atom under the layer alone. Atoms count as bonded within 1.22 times the sum of their covalent radii plus 0.1 Å, and hollows of different stacking aren't told apart. Wavenumbers are with the slab held still, so by the reduced mass the stretch of a bond to one of its atoms is too low, by up to about half where that atom is much the lighter. The layer is held still too, so the stretch of a heavy atom's bond to one of its light atoms can be several times too low. The layer serves as the surface. Its atoms stay near their places in the lowest arrangement found in which all touch the slab, and none of the slab's moves by over about 1.8 Å. Each energy is taken against that layer alone. Whatever the equation names is added to the whole layer. Whether such a layer would form, or last at a process's temperature, isn't tested here.", "the_layer_alone_in_rev-vdW-DF2": {"copies_by_their_bonds": {"Si to 1 Ni and 3 Si": 9, "Si to 1 Si": 9}, "contacts_of_bonding_length_between_copies": {"Si–Si": 27}}, "known_errors": ["Against 9 binding energies of H, O and small molecules on Ru, Rh and Ir, derived from measurements, the mean absolute error was 0.33 eV (29% of the mean size) in rev-vdW-DF2, 0.49 (43%) in r²SCAN+rVV10, 0.33 (29%) in optB88-vdW and 0.29 (25%) in RPBE. In rev-vdW-DF2, all of them were too strong. RPBE's error is mostly that of NH₃ and two alkanes, which it binds too weakly or not at all. In rev-vdW-DF2, 7 differences between them of over 0.2 eV (0.61 on average) were 25% off, and 100% had the right sign. So rev-vdW-DF2 missed our pass mark (0.2 eV and 25%, with differences under 50% off and 85% right in sign). Trends between faces are barely tested. No measured case had a halogen, a precursor or a large ligand, or was on Mo or a compound.", "That check is of clean faces. Among spectators only two values were checked, water's binding among O on Ru and CO's barrier to burning among O on Rh (with 0.44 of a layer, against the measured 0.5), and the mean absolute error was 0.18 eV (20% of the mean size) in rev-vdW-DF2, 0.33 (37%) in r²SCAN+rVV10, 0.18 (21%) in optB88-vdW and 0.27 (30%) in RPBE. These are too few for a pass.", "A lower arrangement may exist. A fragment that is no step's reactant has seldom had such a start.", "Of 161 random states and tops on covered faces, a search twice as long from another seed found one lower by over 0.1 eV for 29 (18%), by 1.12 eV at most, and only a higher one for 25. It found one for 1 of the 2 that had none.", "In 14 random cases with no spin in the narrower cells, VASP's r²SCAN+rVV10 gave the saddles' heights over their two ends within 0.008 eV of this program's on average (1.0% of their mean size), and 0.04 eV at worst."], "search": "The learned potential PET-MAD relaxed 40 starts, and then 16 changes to the lowest. The starts brought the free molecule down onto the layer, so a lower form may lie behind a barrier. Another learned potential relaxed the lowest again, with more starts. DFT relaxed 5 of the proposed structures.", "reaction": "SiH3CH3(g) → SiH3CH3*", "its_energy_eV": {"covered": {"rev-vdW-DF2": -0.24, "r²SCAN+rVV10": -0.24, "optB88-vdW": -0.3, "RPBE": 0.15, "range": "0.45 eV, 194% of their mean size (0.06 eV without RPBE)", "signs": "differ, but only by RPBE's"}, "clean": {"rev-vdW-DF2": -0.28, "r²SCAN+rVV10": -0.28, "optB88-vdW": -0.35, "RPBE": 0.14}}, "rise_from_the_clean_face_eV": {"rev-vdW-DF2": 0.04, "r²SCAN+rVV10": 0.03, "optB88-vdW": 0.04, "RPBE": 0.01, "range": "0.03 eV, of values near zero (0.01 eV without RPBE)", "signs": "too near zero to tell"}, "in_rev-vdW-DF2": {"bonded": "no bond to the slab", "bonded_on_the_clean_face": "no bond to the slab", "bonds_to_the_slab_Å": "none, and the nearest contact is 3.20 Å", "own_bonds_Å": {"C1–H2": 1.1, "C1–H3": 1.1, "C1–H4": 1.1, "C1–Si5": 1.88, "Si5–H6": 1.5, "Si5–H7": 1.5, "Si5–H8": 1.49}, "bader_charge_e": -0.03, "bader_charges_e": {"C1": -0.72, "H2": 0.01, "H3": 0.02, "H4": 0.01, "Si5": 2.66, "H6": -0.68, "H7": -0.67, "H8": -0.66}, "work_function_eV": {"the_layer_alone": 4.77, "with_it": 4.66}, "wavenumbers_cm-1": "11 32 40 53 74 90 203 499 501 682 848 852 901 916 924 1241 1405 1407 2119 2142 2150 2943 3014 3024", "structure_Å": "C1 0.00 0.00 6.18; H2 -0.39 -0.43 5.24; H3 -0.65 -0.33 7.00; H4 1.01 -0.41 6.34; Si5 0.05 1.87 6.09; H6 0.99 2.33 5.01; H7 -1.30 2.44 5.79; H8 0.54 2.45 7.38"}, "run_times": ["a search for a fragment's layers with the learned potential PET-MAD (129 atoms): 3,088 s on 16 vCPUs (AMD EPYC).", "anneals by molecular dynamics, and relaxations with a learned potential, and not DFT (126 atoms): 99 s on one shared H100.", "relaxations with a learned potential, and not DFT, 2 runs (126 to 134 atoms): 1 to 9 s each on one shared H100.", "rev-vdW-DF2 relaxation of a slab in our DFT code, 6 runs (126 to 134 atoms): 89 to 594 s each on 16 vCPUs (AMD EPYC, Intel Xeon).", "rev-vdW-DF2 single point on a slab in our DFT code, with a search for lower electronic states, 4 runs (126 to 134 atoms): 61 to 638 s each on 16 vCPUs (AMD EPYC, Intel Xeon).", "a search for a fragment's poses with the learned potential PET-MAD (134 atoms): 289 s on 16 vCPUs (AMD EPYC).", "r²SCAN+rVV10 single point on a slab in our DFT code, with a search for lower electronic states, 2 runs (126 to 134 atoms): 217 to 257 s each on 16 vCPUs (AMD EPYC).", "optB88-vdW single point on a slab in our DFT code, with a search for lower electronic states, 2 runs (126 to 134 atoms): 73 to 178 s each on 16 vCPUs (AMD EPYC, Intel Xeon).", "RPBE single point on a slab in our DFT code, with a search for lower electronic states, 2 runs (126 to 134 atoms): 45 to 195 s each on 16 vCPUs (AMD EPYC, Intel Xeon).", "rev-vdW-DF2 force constants of an adsorbate by finite differences in our DFT code, 2 runs (134 atoms): 718 to 920 s each on 16 vCPUs (Intel Xeon)."]}